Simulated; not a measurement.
{"formula": "Ru3Rh3Pt", "space_group": "P6_3/m", "property": "electric field gradients and quadrupole couplings", "method": {"name": "r²SCAN", "program": "dft", "known_error": "These runs use's own PAW data, which differ from the ground state's."}, "notes": ["The gradients are for atoms at rest. Vzz is the tensor's principal value of largest size. A coupling is the size of eQVzz/h, for the isotope's tabulated quadrupole moment Q (Stone, IAEA, INDC(NDS)-0833, 2021).", "Spin–orbit coupling is left out, which can move the gradients at and beside Pt. In our tests it moved some heavy elements' by next to nothing, and Bi's in Bi₂Se₃ by over half.", "We haven't compared a gradient at Pt with measurement, so the known error doesn't cover it."], "caution": "Some of these results are doubtful; see the notes after them.", "structure": {"cell": {"a": 7.183, "c": 4.341}, "sites": [["Ru", "6h", 0.4818, 0.0976, 0.25], ["Rh", "6h", 0.0417, 0.8058, 0.25], ["Pt", "2c", "1/3", "2/3", 0.25]], "relaxed_in": "r²SCAN", "starting_structure": "a calculated one from the Alexandria database"}, "values": {"sites": {"Ru": {"Vzz_1e21_V_per_m2": -0.93, "asymmetry": 0.66, "isotope": "101Ru", "quadrupole_coupling_size_MHz": 10.4, "highest_NQR_line_MHz": 2.91}, "Rh": {"Vzz_1e21_V_per_m2": 0.99, "asymmetry": 0.72}, "Pt": {"Vzz_1e21_V_per_m2": -1.31, "asymmetry": 0.0, "Vzz_axis": "along c"}}}, "ground_state": {"method": "r²SCAN", "program": "dft", "energy_above_hull_meV_per_atom": 55, "magnetic_order": "none"}, "notes_on_the_results": {"notes": ["At Pt, a coarser mesh of k-points changes the gradient by 11%.", "By Löwdin's projections in the DFT code, Pt's d orbitals hold 8.78 electrons, and dxy + dx²−y² − (dxz + dyz)/2 − dz² is +0.06, with z along the axis of Vzz. These counts move charge from anions to cations, so they compare only between sites with like neighbours, and to about 0.03 electron. A positive imbalance makes Vzz more positive, but uneven p orbitals, which aren't counted, often outweigh it.", "The gradient at Pt is what is left of large parts that cancel.", "At Ru and Rh, a coarser mesh of k-points may change the gradient by up to a quarter, or by 0.04 × 10²¹ V/m² where it is small."]}, "run_times": {"this_property": ["r²SCAN single point with electric field gradients (14 atoms, 1,125 k-points): 42 s on 4 vCPUs (Intel Xeon).", "r²SCAN single point with electric field gradients on a coarser k-mesh as a check (14 atoms, 588 k-points): 40 s on 4 vCPUs (Intel Xeon).", "r²SCAN single point (14 atoms, 588 k-points): 17 s on 16 vCPUs (Intel Xeon).", "Together these used 10 vCPU-minutes."]}}